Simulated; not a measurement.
{"material": "PdSi on 3C-SiC(001)", "family": "contacts to silicon carbide", "design": {"semiconductor": "3C-SiC", "face": "(001)", "contact": "PdSi"}, "name": "PdSi on 3C-SiC(001)", "semiconductor": "3C-SiC", "semiconductor_face": "(001)", "contact": "PdSi", "contact_structure": "MnP type", "contact_space_group": "Pnma", "spin": "none, so any magnetic order is left out", "terminating_element": null, "segregated_element": null, "method": "Periodic cells of alternating semiconductor and contact, each with two interfaces and its own orientation of the contact, which takes the strain. The learned potential PET-MAD chose each cell's endings and arrangement. Our DFT code then relaxed all but the semiconductor's middle in r²SCAN (PAW, 480 eV). A barrier joins r²SCAN's Fermi level to the bulk's HSE06 band edges through the electrostatic potential in that middle, with spin–orbit coupling in the valence edge. It and the interface energy are means of the cell's two interfaces. The interface energy is against the bulk semiconductor and the strained contact, whose strain energy is the learned potential's, at the chemical potentials given, which are in the middle of any range that is left free, and against the pure element for any added atoms. That with no reservoir has each cell at the potentials that favour it least, of those that the two crystals allow. A relaxation has settled once its forces are under 0.12 eV/Å and the next step promises under 0.03 eV, or once they are under 0.35 eV/Å and two steps have gained under 0.03 eV.", "check_against_measurements": {"summary": "This method failed its comparison with measurements on such contacts. Against 8 published barriers of cleanly laid or reacted contacts on bare 6H-SiC, it was 0.39 eV off (root mean square), and 0.18 eV too high on average. Seven more, on oxygen-covered 3C-SiC, were 0.71 eV too low. Over all 15, the difference between two contacts was 0.51 eV off, which is worse than the 0.41 eV of predicting none, and had the right sign in only 12 of 23 pairs that differ by 0.2 eV or more. Most compounds, and interface energies, are unchecked. The calculated gaps are 0.11 to 0.14 eV under the measured ones in Hara's thesis (Kyoto University). So these values are this method's, and aren't known to be a real contact's.", "properties": {}}, "notes": ["every interface is clean and at 0 K; the search lets the outer 3 to 4 Å of each crystal mix, which for a reactive metal can take up most or all of the contact, as that may be only 11 Å thick", "the search is short and can miss the lowest arrangement, and the barriers have no image lowering or band bending", "the k-mesh is shifted to leave out the zone's centre, so states at a band's very edge aren't sampled; a negative barrier means that the Fermi level lies in the band, and its size is rough", "VASP supplied the band edges' small steps from the k-mesh to the true extrema, and the spin–orbit shift"], "electron_barrier_eV": 0.55, "hole_barrier_eV": 1.67, "hse06_band_gap_eV": 2.22, "interface_energy_J_per_m2": 1.42, "interface_energy_with_no_reservoir_J_per_m2": 1.51, "values_are": "means over the cells", "cells_without_a_result": 0, "barrier_standard_error_eV": 0.16, "barrier_standard_error_is": "from the 0.27 eV by which such a contact's cells usually scatter", "chemical_potentials_against_the_elements_eV": {"Si": -0.36, "C": -0.36, "Pd": -0.67}, "cells": [{"contact_face": "(101)", "contact_strains_percent": [3.9, -4.4], "area_angstrom2": 56.9, "formula": "C54Pd32Si88", "electron_barrier_eV": 0.5, "hole_barrier_eV": 1.73, "interface_energy_J_per_m2": 1.49, "rough_electron_barriers_at_the_semiconductors_upper_and_lower_faces_from_the_field_in_its_middle_eV": [0.66, 0.33], "k_mesh": [4, 4, 1], "largest_force_eV_per_angstrom": 0.112, "relaxation_settled": true, "thickest_mixed_layer_angstrom": 0.0, "contact_atoms": 60, "contact_atoms_over_3.6_angstrom_from_the_semiconductors": 47, "structure_from_the_learned_potential": {"lattice_angstrom": [[3.079, 6.157, 0.0], [-6.157, 6.157, 0.0], [0.705, 2.633, 37.659]], "species": ["Si", "Si", "Si", "Pd", "Pd", "Pd", "Pd", "Pd", "Si", "Pd", "Pd", "Si", "Si", "Pd", "Si", "Si", "Si", "Si", "Si", "Si", "C", "C", "C", "C", "C", "C", "Si", "Si", "Si", "Si", "Si", "Si", "C", "C", "C", "C", "C", "C", "Si", "Si", "Si", "Si", "Si", "Si", "C", "C", "C", "C", "C", "C", "Si", "Si", "Si", "Si", "Si", "Si", "C", "C", "C", "C", "C", "C", "Si", "Si", "Si", "Si", "Si", "Si", "C", "C", "C", "C", "C", "C", "Si", "Si", "Si", "Si", "Si", "Si", "C", "C", "C", "C", "C", "C", "Si", "Si", "Si", "Si", "Si", "Si", "C", "C", "C", "C", "C", "C", "Si", "Si", "Si", "Si", "Si", "Si", "C", "C", "C", "C", "C", "C", "Si", "Si", "Si", "Si", "Si", "Si", "C", "C", "C", "C", "C", "C", "Si", "Si", "Si", "Si", "Si", "Si", "Si", "Pd", "Pd", "Si", "Pd", "Pd", "Pd", "Pd", "Si", "Pd", "Pd", "Si", "Si", "Si", "Si", "Si", "Si", "Si", "Pd", "Pd", "Pd", "Pd", "Pd", "Pd", "Pd", "Pd", "Si", "Si", "Si", "Si", "Si", "Si", "Si", "Si", "Pd", "Pd", "Pd", "Pd", "Pd", "Pd", "Pd", "Pd", "Si", "Si", "Si", "Si"], "cartesian_positions_angstrom": [[-1.191, 4.154, -15.004], [0.16, 7.415, -14.747], [-2.738, 8.761, -14.238], [-1.994, 6.338, -14.12], [-0.506, 9.769, -14.114], [2.247, 6.407, -13.981], [1.123, 3.438, -13.991], [-1.224, 4.005, -12.576], [0.778, 5.2, -12.295], [-2.79, 10.491, -12.284], [0.219, 7.545, -12.257], [-0.001, 1.797, -12.284], [-3.399, 5.185, -12.24], [-3.321, 7.627, -12.128], [-1.516, 7.677, -10.5], [-1.756, 4.597, -10.349], [-1.502, 1.552, -10.338], [1.817, 4.642, -10.323], [-4.7, 7.709, -10.302], [-1.571, 10.784, -10.266], [-1.536, 6.157, -9.328], [-1.533, 9.186, -9.284], [1.531, 3.106, -9.265], [-1.565, 3.084, -9.257], [1.592, 6.174, -9.246], [-4.648, 6.183, -9.216], [0.004, 6.154, -8.207], [-3.07, 6.167, -8.185], [-0.011, 3.11, -8.176], [-3.069, 9.221, -8.173], [-0.016, 9.216, -8.168], [0.003, 0.021, -8.118], [-3.082, 4.618, -7.1], [-0.004, 4.634, -7.092], [-0.003, 7.681, -7.091], [-3.074, 7.693, -7.084], [-3.078, 10.768, -7.08], [0.0, 1.57, -7.072], [-1.543, 4.622, -5.995], [1.537, 4.619, -5.99], [-1.537, 10.774, -5.99], [1.535, 7.702, -5.987], [-1.537, 7.692, -5.988], [-4.615, 7.703, -5.984], [-1.542, 3.084, -4.904], [-1.541, 6.156, -4.902], [-1.537, 9.235, -4.904], [-4.618, 6.159, -4.904], [1.539, 3.083, -4.9], [1.54, 6.159, -4.904], [3.079, 6.157, -3.81], [0.0, 3.079, -3.81], [0.0, 6.157, -3.81], [0.0, 9.236, -3.81], [-3.079, 6.157, -3.81], [-3.079, 9.236, -3.81], [0.0, 1.539, -2.721], [0.0, 4.618, -2.721], [0.0, 7.696, -2.721], [-3.079, 4.618, -2.721], [-3.079, 7.696, -2.721], [-3.079, 10.775, -2.721], [-1.539, 10.775, -1.633], [-4.618, 7.696, -1.633], [1.539, 4.618, -1.633], [1.539, 7.696, -1.633], [-1.539, 4.618, -1.633], [-1.539, 7.696, -1.633], [-4.618, 6.157, -0.544], [1.539, 3.079, -0.544], [1.539, 6.157, -0.544], [-1.539, 3.079, -0.544], [-1.539, 6.157, -0.544], [-1.539, 9.236, -0.544], [0.0, 9.236, 0.544], [-3.079, 6.157, 0.544], [-3.079, 9.236, 0.544], [3.079, 6.157, 0.544], [0.0, 3.079, 0.544], [0.0, 6.157, 0.544], [-3.079, 4.618, 1.633], [-3.079, 7.696, 1.633], [-3.079, 10.775, 1.633], [0.0, 1.539, 1.633], [0.0, 4.618, 1.633], [0.0, 7.696, 1.633], [1.539, 7.696, 2.721], [-1.539, 4.618, 2.721], [-1.539, 7.696, 2.721], [-1.539, 10.775, 2.721], [-4.618, 7.696, 2.721], [1.539, 4.618, 2.721], [-1.539, 3.079, 3.81], [-1.539, 6.157, 3.81], [-1.539, 9.236, 3.81], [-4.618, 6.157, 3.81], [1.539, 3.079, 3.81], [1.539, 6.157, 3.81], [3.083, 6.152, 4.904], [-0.003, 3.076, 4.897], [0.001, 6.15, 4.898], [0.002, 9.233, 4.897], [-3.082, 6.16, 4.901], [-3.078, 9.238, 4.896], [0.009, 7.69, 5.987], [-3.087, 7.707, 5.99], [0.004, 1.539, 5.99], [-3.083, 4.616, 5.99], [-0.006, 4.611, 5.998], [-3.072, 10.767, 6.003], [-1.54, 7.697, 7.056], [1.539, 4.595, 7.081], [-1.526, 1.521, 7.08], [-1.557, 4.607, 7.086], [-4.626, 7.721, 7.095], [-4.603, 4.618, 7.1], [-1.573, 6.181, 8.152], [-4.622, 6.184, 8.159], [1.541, 6.121, 8.168], [-1.52, 3.055, 8.162], [-1.515, 9.203, 8.175], [1.534, 3.1, 8.228], [-0.034, 6.044, 9.185], [0.045, 9.066, 9.241], [-3.068, 12.258, 9.26], [-3.104, 6.344, 9.281], [-3.037, 9.247, 9.29], [-0.036, 3.137, 9.358], [-2.996, 4.584, 10.834], [-0.23, 1.438, 11.013], [-2.458, 10.782, 11.075], [0.391, 7.398, 11.125], [-0.384, 4.844, 11.152], [-3.326, 7.892, 11.207], [-0.859, 8.875, 12.756], [-2.62, 5.68, 12.903], [-4.882, 6.62, 12.868], [1.881, 5.685, 12.874], [0.7, 2.925, 13.024], [-3.166, 9.634, 13.086], [-1.627, 1.906, 13.411], [-0.357, 4.998, 13.668], [-2.871, 3.988, 14.54], [-1.412, 7.168, 14.454], [-3.047, 11.664, 14.997], [-4.524, 8.542, 15.166], [-2.119, 9.444, 15.344], [-3.803, 6.273, 15.354], [0.89, 6.43, 15.357], [-0.694, 3.213, 15.439], [1.752, 4.116, 16.929], [0.168, 0.964, 16.946], [-1.392, 7.19, 16.914], [-2.886, 4.132, 16.976], [-0.498, 4.976, 17.182], [0.999, 8.029, 17.229], [-3.726, 6.374, 17.793], [-2.155, 9.451, 17.79], [-3.254, 11.58, 18.691], [-4.797, 8.534, 18.653], [-0.305, 6.867, 19.213], [-1.826, 3.766, 19.211], [0.514, 4.634, 19.476], [-0.988, 1.507, 19.482], [-2.513, 7.742, 19.508], [-4.098, 4.656, 19.525], [-1.774, 5.411, 21.053], [-0.076, 8.614, 21.049], [-4.746, 8.631, 21.066], [-3.306, 11.561, 21.115], [-4.022, 6.372, 21.376], [-2.388, 9.367, 21.442], [-0.929, 1.558, 21.879], [0.543, 4.599, 21.999]]}, "structure_relaxed_in_r2scan": {"lattice_angstrom": [[3.079, 6.157, 0.0], [-6.157, 6.157, 0.0], [0.63, 2.664, 37.687]], "species": ["Si", "Si", "Si", "Pd", "Pd", "Pd", "Pd", "Pd", "Si", "Pd", "Pd", "Si", "Si", "Pd", "Si", "Si", "Si", "Si", "Si", "Si", "C", "C", "C", "C", "C", "C", "Si", "Si", "Si", "Si", "Si", "Si", "C", "C", "C", "C", "C", "C", "Si", "Si", "Si", "Si", "Si", "Si", "C", "C", "C", "C", "C", "C", "Si", "Si", "Si", "Si", "Si", "Si", "C", "C", "C", "C", "C", "C", "Si", "Si", "Si", "Si", "Si", "Si", "C", "C", "C", "C", "C", "C", "Si", "Si", "Si", "Si", "Si", "Si", "C", "C", "C", "C", "C", "C", "Si", "Si", "Si", "Si", "Si", "Si", "C", "C", "C", "C", "C", "C", "Si", "Si", "Si", "Si", "Si", "Si", "C", "C", "C", "C", "C", "C", "Si", "Si", "Si", "Si", "Si", "Si", "C", "C", "C", "C", "C", "C", "Si", "Si", "Si", "Si", "Si", "Si", "Si", "Pd", "Pd", "Si", "Pd", "Pd", "Pd", "Pd", "Si", "Pd", "Pd", "Si", "Si", "Si", "Si", "Si", "Si", "Si", "Pd", "Pd", "Pd", "Pd", "Pd", "Pd", "Pd", "Pd", "Si", "Si", "Si", "Si", "Si", "Si", "Si", "Si", "Pd", "Pd", "Pd", "Pd", "Pd", "Pd", "Pd", "Pd", "Si", "Si", "Si", "Si"], "cartesian_positions_angstrom": [[-1.167, 4.155, -15.01], [0.176, 7.414, -14.729], [-2.746, 8.751, -14.238], [-1.982, 6.342, -14.154], [-0.516, 9.766, -14.164], [2.284, 6.439, -14.001], [1.086, 3.37, -14.021], [-1.241, 3.998, -12.605], [0.784, 5.174, -12.304], [-2.789, 10.472, -12.339], [0.199, 7.54, -12.26], [-0.035, 1.804, -12.239], [-3.388, 5.138, -12.231], [-3.284, 7.586, -12.133], [-1.504, 7.675, -10.467], [-1.725, 4.595, -10.354], [-1.56, 1.566, -10.32], [1.826, 4.643, -10.318], [-4.658, 7.705, -10.304], [-1.638, 10.78, -10.269], [-1.539, 6.151, -9.316], [-1.533, 9.192, -9.268], [1.533, 3.097, -9.257], [-1.566, 3.093, -9.238], [1.592, 6.18, -9.241], [-4.645, 6.182, -9.214], [0.005, 6.15, -8.204], [-3.072, 6.167, -8.181], [-0.007, 3.11, -8.168], [-3.07, 9.219, -8.168], [-0.019, 9.223, -8.156], [0.002, 0.023, -8.12], [-3.083, 4.623, -7.087], [-0.002, 4.634, -7.083], [-0.003, 7.682, -7.085], [-3.074, 7.691, -7.073], [-3.079, 10.77, -7.074], [0.001, 1.568, -7.067], [-1.543, 4.623, -5.992], [1.538, 4.618, -5.988], [-1.539, 10.777, -5.987], [1.536, 7.699, -5.987], [-1.536, 7.693, -5.986], [-4.616, 7.704, -5.983], [-1.543, 3.082, -4.902], [-1.541, 6.156, -4.899], [-1.536, 9.236, -4.901], [-4.619, 6.16, -4.9], [1.54, 3.082, -4.896], [1.541, 6.158, -4.901], [3.079, 6.157, -3.81], [0.0, 3.079, -3.81], [0.0, 6.157, -3.81], [0.0, 9.236, -3.81], [-3.079, 6.157, -3.81], [-3.079, 9.236, -3.81], [0.0, 1.539, -2.721], [0.0, 4.618, -2.721], [0.0, 7.696, -2.721], [-3.079, 4.618, -2.721], [-3.079, 7.696, -2.721], [-3.079, 10.775, -2.721], [-1.539, 10.775, -1.633], [-4.618, 7.696, -1.633], [1.539, 4.618, -1.633], [1.539, 7.696, -1.633], [-1.539, 4.618, -1.633], [-1.539, 7.696, -1.633], [-4.618, 6.157, -0.544], [1.539, 3.079, -0.544], [1.539, 6.157, -0.544], [-1.539, 3.079, -0.544], [-1.539, 6.157, -0.544], [-1.539, 9.236, -0.544], [0.0, 9.236, 0.544], [-3.079, 6.157, 0.544], [-3.079, 9.236, 0.544], [3.079, 6.157, 0.544], [0.0, 3.079, 0.544], [0.0, 6.157, 0.544], [-3.079, 4.618, 1.633], [-3.079, 7.696, 1.633], [-3.079, 10.775, 1.633], [0.0, 1.539, 1.633], [0.0, 4.618, 1.633], [0.0, 7.696, 1.633], [1.539, 7.696, 2.721], [-1.539, 4.618, 2.721], [-1.539, 7.696, 2.721], [-1.539, 10.775, 2.721], [-4.618, 7.696, 2.721], [1.539, 4.618, 2.721], [-1.539, 3.079, 3.81], [-1.539, 6.157, 3.81], [-1.539, 9.236, 3.81], [-4.618, 6.157, 3.81], [1.539, 3.079, 3.81], [1.539, 6.157, 3.81], [3.081, 6.154, 4.904], [-0.004, 3.079, 4.898], [0.001, 6.152, 4.897], [0.002, 9.237, 4.895], [-3.082, 6.162, 4.899], [-3.078, 9.239, 4.898], [0.015, 7.692, 5.976], [-3.086, 7.708, 5.983], [-0.001, 1.541, 5.982], [-3.084, 4.62, 5.983], [-0.008, 4.615, 5.992], [-3.074, 10.77, 6.001], [-1.532, 7.703, 7.039], [1.534, 4.598, 7.081], [-1.527, 1.528, 7.076], [-1.562, 4.614, 7.077], [-4.632, 7.722, 7.085], [-4.6, 4.627, 7.095], [-1.571, 6.187, 8.136], [-4.627, 6.191, 8.152], [1.539, 6.13, 8.167], [-1.524, 3.066, 8.154], [-1.514, 9.209, 8.155], [1.529, 3.096, 8.21], [-0.039, 6.057, 9.176], [0.034, 9.084, 9.23], [-3.071, 12.258, 9.27], [-3.1, 6.39, 9.26], [-3.044, 9.223, 9.272], [-0.031, 3.13, 9.342], [-3.022, 4.641, 10.824], [-0.299, 1.463, 11.034], [-2.484, 10.743, 11.092], [0.356, 7.392, 11.149], [-0.353, 4.843, 11.154], [-3.191, 7.919, 11.253], [-0.8, 8.829, 12.822], [-2.576, 5.651, 12.924], [-4.817, 6.562, 12.659], [1.962, 5.678, 12.943], [0.737, 2.886, 13.026], [-3.119, 9.576, 13.092], [-1.599, 1.88, 13.452], [-0.299, 4.975, 13.656], [-2.858, 4.002, 14.578], [-1.421, 7.15, 14.483], [-3.037, 11.636, 15.072], [-4.521, 8.525, 15.174], [-2.138, 9.4, 15.372], [-3.787, 6.268, 15.364], [0.886, 6.398, 15.388], [-0.672, 3.22, 15.449], [1.744, 4.08, 16.944], [0.232, 1.002, 16.978], [-1.339, 7.217, 16.948], [-2.898, 4.1, 17.005], [-0.501, 4.978, 17.184], [1.04, 8.023, 17.222], [-3.672, 6.34, 17.781], [-2.177, 9.426, 17.822], [-3.293, 11.598, 18.692], [-4.826, 8.555, 18.682], [-0.324, 6.872, 19.274], [-1.839, 3.762, 19.243], [0.507, 4.646, 19.492], [-1.028, 1.496, 19.495], [-2.571, 7.712, 19.524], [-4.113, 4.671, 19.529], [-1.756, 5.417, 21.094], [-0.112, 8.626, 21.079], [-4.797, 8.602, 21.071], [-3.323, 11.579, 21.134], [-4.037, 6.372, 21.356], [-2.446, 9.364, 21.437], [-0.949, 1.56, 21.904], [0.536, 4.57, 21.984]]}}, {"contact_face": "(110)", "contact_strains_percent": [0.4, -6.2], "area_angstrom2": 37.9, "formula": "C40Pd17Si59", "electron_barrier_eV": 0.5, "hole_barrier_eV": 1.72, "interface_energy_J_per_m2": 1.38, "rough_electron_barriers_at_the_semiconductors_upper_and_lower_faces_from_the_field_in_its_middle_eV": [0.44, 0.55], "k_mesh": [4, 4, 1], "largest_force_eV_per_angstrom": 0.094, "relaxation_settled": true, "thickest_mixed_layer_angstrom": 0.0, "contact_atoms": 32, "contact_atoms_over_3.6_angstrom_from_the_semiconductors": 21, "structure_from_the_learned_potential": {"lattice_angstrom": [[6.157, 0.0, 0.0], [0.0, 6.157, 0.0], [0.146, -1.201, 36.055]], "species": ["Pd", "Pd", "Si", "Si", "Pd", "Pd", "Si", "Pd", "Si", "Pd", "Pd", "Si", "Si", "Si", "Si", "C", "C", "C", "C", "Si", "Si", "Si", "Si", "C", "C", "C", "C", "Si", "Si", "Si", "Si", "C", "C", "C", "C", "Si", "Si", "Si", "Si", "C", "C", "C", "C", "Si", "Si", "Si", "Si", "C", "C", "C", "C", "Si", "Si", "Si", "Si", "C", "C", "C", "C", "Si", "Si", "Si", "Si", "C", "C", "C", "C", "Si", "Si", "Si", "Si", "C", "C", "C", "C", "Si", "Si", "Si", "Si", "C", "C", "C", "C", "Si", "Si", "Si", "Si", "C", "C", "C", "C", "Si", "Si", "Si", "Si", "Si", "Pd", "Pd", "Si", "Si", "Pd", "Pd", "Si", "Si", "Pd", "Pd", "Si", "Si", "Pd", "Pd", "Si", "Si", "Pd", "Pd", "Si", "Si"], "cartesian_positions_angstrom": [[5.049, 5.076, -17.596], [1.837, 1.904, -17.387], [1.131, 5.785, -16.858], [0.235, 3.473, -16.367], [2.79, 4.271, -16.216], [5.636, 1.112, -15.904], [3.299, 1.705, -15.387], [4.761, 3.36, -14.428], [4.413, 5.733, -14.381], [1.729, 0.058, -14.393], [1.455, 2.952, -14.271], [0.049, 6.154, -12.598], [3.12, 3.105, -12.576], [6.126, 3.091, -12.501], [3.056, 0.005, -12.458], [6.138, 1.528, -11.459], [3.097, 1.566, -11.447], [6.152, 4.639, -11.44], [3.074, 4.614, -11.424], [1.536, 1.549, -10.367], [1.531, 4.624, -10.347], [4.621, 4.627, -10.344], [4.622, 1.541, -10.347], [1.54, 0.011, -9.269], [1.532, 3.081, -9.27], [4.622, 3.083, -9.264], [4.616, 0.006, -9.258], [3.077, 3.081, -8.173], [3.077, 0.006, -8.168], [0.001, 0.006, -8.168], [-0.001, 3.081, -8.167], [3.077, 4.62, -7.085], [3.077, 1.544, -7.082], [0.001, 4.622, -7.082], [6.157, 1.543, -7.079], [4.617, 4.62, -5.99], [1.54, 4.62, -5.989], [4.617, 1.541, -5.988], [1.54, 1.541, -5.988], [1.539, 0.001, -4.902], [1.539, 3.08, -4.901], [4.617, 0.001, -4.902], [4.618, 3.081, -4.902], [3.079, 3.079, -3.81], [3.079, 0.0, -3.81], [6.157, 3.079, -3.81], [6.157, 0.0, -3.81], [3.079, 4.618, -2.721], [3.079, 1.539, -2.721], [6.157, 4.618, -2.721], [6.157, 1.539, -2.721], [4.618, 1.539, -1.633], [4.618, 4.618, -1.633], [1.539, 1.539, -1.633], [1.539, 4.618, -1.633], [4.618, 3.079, -0.544], [4.618, 0.0, -0.544], [1.539, 3.079, -0.544], [1.539, 0.0, -0.544], [0.0, 0.0, 0.544], [0.0, 3.079, 0.544], [3.079, 0.0, 0.544], [3.079, 3.079, 0.544], [0.0, 1.539, 1.633], [0.0, 4.618, 1.633], [3.079, 1.539, 1.633], [3.079, 4.618, 1.633], [1.539, 4.618, 2.721], [1.539, 1.539, 2.721], [4.618, 4.618, 2.721], [4.618, 1.539, 2.721], [1.539, 0.0, 3.81], [1.539, 3.079, 3.81], [4.618, 0.0, 3.81], [4.618, 3.079, 3.81], [3.082, 3.069, 4.894], [3.081, 0.005, 4.9], [6.155, 3.07, 4.898], [6.155, 0.004, 4.899], [3.086, 4.61, 5.972], [6.152, 4.615, 5.975], [6.155, 1.537, 6.012], [3.08, 1.543, 6.013], [1.544, 4.602, 7.035], [4.615, 4.606, 7.065], [1.541, 1.543, 7.107], [4.616, 1.544, 7.116], [1.557, 6.12, 8.137], [4.611, 6.145, 8.181], [1.526, 3.105, 8.168], [4.616, 3.091, 8.201], [0.021, 5.94, 9.174], [3.07, 5.907, 9.26], [3.055, 3.294, 9.269], [6.15, 3.259, 9.303], [0.403, 1.434, 10.77], [2.817, 1.69, 11.097], [5.878, 4.807, 11.255], [3.545, 5.569, 11.635], [4.344, 3.228, 12.107], [5.085, 0.992, 12.672], [2.061, 3.98, 12.743], [1.292, 1.711, 13.079], [0.45, 5.518, 13.625], [5.885, 3.227, 14.161], [2.801, 0.129, 14.116], [3.554, 3.976, 14.638], [4.395, 1.609, 15.147], [5.11, 5.474, 15.643], [2.055, 2.361, 15.625], [1.331, 0.064, 16.134], [0.487, 3.865, 16.578], [5.889, 1.548, 17.136], [2.79, 4.596, 17.183], [3.536, 2.292, 17.61], [4.353, 6.134, 18.181]]}, "structure_relaxed_in_r2scan": {"lattice_angstrom": [[6.157, 0.0, 0.0], [0.0, 6.157, 0.0], [0.132, -1.247, 36.099]], "species": ["Pd", "Pd", "Si", "Si", "Pd", "Pd", "Si", "Pd", "Si", "Pd", "Pd", "Si", "Si", "Si", "Si", "C", "C", "C", "C", "Si", "Si", "Si", "Si", "C", "C", "C", "C", "Si", "Si", "Si", "Si", "C", "C", "C", "C", "Si", "Si", "Si", "Si", "C", "C", "C", "C", "Si", "Si", "Si", "Si", "C", "C", "C", "C", "Si", "Si", "Si", "Si", "C", "C", "C", "C", "Si", "Si", "Si", "Si", "C", "C", "C", "C", "Si", "Si", "Si", "Si", "C", "C", "C", "C", "Si", "Si", "Si", "Si", "C", "C", "C", "C", "Si", "Si", "Si", "Si", "C", "C", "C", "C", "Si", "Si", "Si", "Si", "Si", "Pd", "Pd", "Si", "Si", "Pd", "Pd", "Si", "Si", "Pd", "Pd", "Si", "Si", "Pd", "Pd", "Si", "Si", "Pd", "Pd", "Si", "Si"], "cartesian_positions_angstrom": [[5.052, 5.084, -17.585], [1.871, 1.924, -17.368], [1.14, 5.8, -16.858], [0.234, 3.48, -16.368], [2.815, 4.302, -16.234], [5.614, 1.096, -15.882], [3.274, 1.718, -15.351], [4.76, 3.352, -14.438], [4.354, 5.707, -14.441], [1.714, 0.029, -14.427], [1.451, 2.952, -14.32], [0.086, 6.156, -12.598], [3.103, 3.093, -12.584], [6.147, 3.086, -12.514], [3.024, -0.011, -12.467], [6.135, 1.525, -11.466], [3.103, 1.554, -11.453], [6.152, 4.637, -11.446], [3.083, 4.603, -11.428], [1.537, 1.542, -10.376], [1.534, 4.618, -10.357], [4.624, 4.623, -10.35], [4.622, 1.534, -10.353], [1.542, 0.006, -9.272], [1.533, 3.076, -9.271], [4.622, 3.077, -9.263], [4.618, 0.001, -9.256], [3.078, 3.078, -8.179], [3.078, 0.003, -8.174], [0.002, 0.002, -8.174], [-0.0, 3.077, -8.172], [3.076, 4.618, -7.084], [3.077, 1.541, -7.081], [0.002, 4.618, -7.082], [6.158, 1.539, -7.079], [4.618, 4.618, -5.994], [1.54, 4.618, -5.991], [4.618, 1.54, -5.992], [1.54, 1.54, -5.991], [1.54, 0.0, -4.899], [1.539, 3.079, -4.898], [4.618, 0.0, -4.9], [4.618, 3.079, -4.9], [3.079, 3.079, -3.81], [3.079, 0.0, -3.81], [6.157, 3.079, -3.81], [6.157, 0.0, -3.81], [3.079, 4.618, -2.721], [3.079, 1.539, -2.721], [6.157, 4.618, -2.721], [6.157, 1.539, -2.721], [4.618, 1.539, -1.633], [4.618, 4.618, -1.633], [1.539, 1.539, -1.633], [1.539, 4.618, -1.633], [4.618, 3.079, -0.544], [4.618, 0.0, -0.544], [1.539, 3.079, -0.544], [1.539, 0.0, -0.544], [0.0, 0.0, 0.544], [0.0, 3.079, 0.544], [3.079, 0.0, 0.544], [3.079, 3.079, 0.544], [0.0, 1.539, 1.633], [0.0, 4.618, 1.633], [3.079, 1.539, 1.633], [3.079, 4.618, 1.633], [1.539, 4.618, 2.721], [1.539, 1.539, 2.721], [4.618, 4.618, 2.721], [4.618, 1.539, 2.721], [1.539, 0.0, 3.81], [1.539, 3.079, 3.81], [4.618, 0.0, 3.81], [4.618, 3.079, 3.81], [3.082, 3.074, 4.897], [3.081, 0.009, 4.902], [6.156, 3.074, 4.901], [6.155, 0.01, 4.901], [3.086, 4.615, 5.971], [6.154, 4.623, 5.973], [6.155, 1.543, 6.013], [3.082, 1.547, 6.011], [1.545, 4.61, 7.036], [4.618, 4.616, 7.062], [1.542, 1.552, 7.11], [4.617, 1.557, 7.123], [1.555, 6.127, 8.146], [4.615, 6.151, 8.181], [1.532, 3.116, 8.169], [4.62, 3.109, 8.202], [0.021, 5.968, 9.203], [3.072, 5.95, 9.265], [3.062, 3.276, 9.289], [6.164, 3.27, 9.301], [0.396, 1.466, 10.802], [2.818, 1.635, 11.074], [5.883, 4.788, 11.249], [3.531, 5.55, 11.651], [4.331, 3.207, 12.05], [5.074, 0.991, 12.697], [2.058, 3.946, 12.734], [1.278, 1.692, 13.111], [0.431, 5.476, 13.621], [5.855, 3.214, 14.186], [2.784, 0.101, 14.12], [3.526, 3.978, 14.682], [4.405, 1.575, 15.176], [5.116, 5.462, 15.649], [2.055, 2.332, 15.602], [1.344, 0.058, 16.184], [0.46, 3.826, 16.602], [5.888, 1.522, 17.183], [2.787, 4.58, 17.178], [3.505, 2.284, 17.643], [4.381, 6.082, 18.187]]}}, {"contact_face": "(001)", "contact_strains_percent": [5.6, -6.8], "area_angstrom2": 37.9, "formula": "C40Pd20Si60", "electron_barrier_eV": 0.66, "hole_barrier_eV": 1.56, "interface_energy_J_per_m2": 1.4, "k_mesh": [6, 4, 1], "largest_force_eV_per_angstrom": 0.102, "relaxation_settled": true, "thickest_mixed_layer_angstrom": 0.0, "contact_atoms": 40, "contact_atoms_over_3.6_angstrom_from_the_semiconductors": 26, "structure_from_the_learned_potential": {"lattice_angstrom": [[-6.157, 0.0, 0.0], [-3.079, -6.157, 0.0], [1.692, 1.891, 38.078]], "species": ["Si", "Si", "Pd", "Pd", "Pd", "Pd", "Si", "Si", "Si", "Si", "C", "C", "C", "C", "Si", "Si", "Si", "Si", "C", "C", "C", "C", "Si", "Si", "Si", "Si", "C", "C", "C", "C", "Si", "Si", "Si", "Si", "C", "C", "C", "C", "Si", "Si", "Si", "Si", "C", "C", "C", "C", "Si", "Si", "Si", "Si", "C", "C", "C", "C", "Si", "Si", "Si", "Si", "C", "C", "C", "C", "Si", "Si", "Si", "Si", "C", "C", "C", "C", "Si", "Si", "Si", "Si", "C", "C", "C", "C", "Si", "Si", "Si", "Si", "C", "C", "C", "C", "Si", "Si", "Si", "Si", "Pd", "Pd", "Pd", "Pd", "Si", "Si", "Si", "Si", "Pd", "Pd", "Pd", "Pd", "Si", "Si", "Si", "Si", "Pd", "Pd", "Pd", "Pd", "Si", "Si", "Si", "Si", "Pd", "Pd", "Pd", "Pd", "Si", "Si"], "cartesian_positions_angstrom": [[-3.998, -2.732, -13.327], [-8.274, -5.732, -13.225], [-4.442, -5.033, -12.681], [-6.132, -1.692, -12.456], [-2.145, -3.62, -12.137], [-3.223, -0.923, -12.042], [-1.457, -1.538, -10.401], [-4.783, -1.536, -10.354], [-4.935, -4.644, -10.351], [-7.326, -4.617, -10.246], [-4.622, -3.075, -9.298], [-1.531, -0.007, -9.266], [-4.639, -0.009, -9.256], [-7.684, -3.051, -9.236], [-3.082, -3.077, -8.197], [-3.075, -0.022, -8.173], [-3.09, -6.14, -8.173], [-6.146, -3.06, -8.154], [-3.085, -4.605, -7.089], [-6.156, -4.622, -7.09], [-3.083, -1.55, -7.083], [-6.152, -1.521, -7.074], [-7.699, -4.615, -5.996], [-4.62, -4.614, -5.99], [-1.54, -1.54, -5.99], [-4.616, -1.535, -5.986], [-4.619, -3.075, -4.9], [-1.539, -3.079, -4.902], [-1.54, 0.002, -4.903], [-4.617, 0.005, -4.901], [-3.079, -6.157, -3.81], [-6.157, -6.157, -3.81], [-6.157, -3.079, -3.81], [-3.079, -3.079, -3.81], [-3.079, -4.618, -2.721], [-6.157, -4.618, -2.721], [-6.157, -1.539, -2.721], [-3.079, -1.539, -2.721], [-4.618, -1.539, -1.633], [-1.539, -1.539, -1.633], [-4.618, -4.618, -1.633], [-7.696, -4.618, -1.633], [-4.618, 0.0, -0.544], [-1.539, 0.0, -0.544], [-4.618, -3.079, -0.544], [-1.539, -3.079, -0.544], [-3.079, -3.079, 0.544], [-6.157, -3.079, 0.544], [0.0, 0.0, 0.544], [-3.079, 0.0, 0.544], [-3.079, -1.539, 1.633], [-6.157, -1.539, 1.633], [-3.079, -4.618, 1.633], [-6.157, -4.618, 1.633], [-7.696, -4.618, 2.721], [-4.618, -4.618, 2.721], [-4.618, -1.539, 2.721], [-1.539, -1.539, 2.721], [-1.539, -3.079, 3.81], [-4.618, -3.079, 3.81], [-4.618, 0.0, 3.81], [-1.539, 0.0, 3.81], [-6.157, -6.158, 4.895], [-3.078, -6.157, 4.896], [-3.078, -3.08, 4.897], [-6.157, -3.08, 4.897], [-3.08, -1.539, 5.986], [-6.155, -1.54, 5.987], [-6.156, -4.621, 5.991], [-3.078, -4.62, 5.992], [-1.539, -1.54, 7.068], [-4.616, -1.54, 7.076], [-4.617, -4.619, 7.08], [-7.695, -4.628, 7.078], [-1.542, -3.08, 8.154], [-1.536, -0.007, 8.169], [-4.617, -3.074, 8.174], [-4.616, -0.01, 8.185], [-6.171, -3.072, 9.244], [-3.066, -3.082, 9.251], [-3.065, -0.013, 9.265], [-0.008, -0.013, 9.269], [-6.157, -4.609, 10.312], [-3.085, -4.62, 10.344], [-3.049, -1.559, 10.366], [-6.18, -1.55, 10.371], [-7.687, -4.682, 11.397], [-4.611, -1.61, 11.406], [-4.634, -4.487, 11.417], [-1.536, -1.56, 11.532], [-4.526, -0.082, 13.226], [-4.849, -5.903, 13.296], [-7.653, -3.321, 13.362], [-4.514, -3.025, 13.416], [-6.365, -1.42, 14.048], [-3.046, -4.836, 14.571], [-2.922, -1.592, 14.603], [-6.637, -5.27, 15.281], [-6.158, -2.91, 15.978], [-1.39, -0.159, 16.068], [-3.74, -1.477, 16.901], [-8.415, -4.793, 16.919], [-4.458, -3.93, 17.432], [-5.972, -1.045, 17.633], [-6.831, -3.616, 18.323], [-2.181, -0.526, 18.448], [-4.463, -0.062, 19.268], [-2.928, -3.119, 19.188], [-5.245, -4.602, 19.859], [-6.765, -1.669, 19.93], [-4.483, -2.079, 20.712], [-2.962, -5.085, 20.716], [-6.725, -5.629, 21.506], [-2.123, -2.62, 21.581], [-5.99, -3.065, 22.328], [-4.486, -6.084, 22.259], [-3.745, -1.473, 23.034], [-8.242, -4.67, 23.076], [-4.345, -4.024, 23.807], [-5.969, -0.874, 23.809]]}, "structure_relaxed_in_r2scan": {"lattice_angstrom": [[-6.157, 0.0, 0.0], [-3.079, -6.157, 0.0], [1.589, 1.894, 38.138]], "species": ["Si", "Si", "Pd", "Pd", "Pd", "Pd", "Si", "Si", "Si", "Si", "C", "C", "C", "C", "Si", "Si", "Si", "Si", "C", "C", "C", "C", "Si", "Si", "Si", "Si", "C", "C", "C", "C", "Si", "Si", "Si", "Si", "C", "C", "C", "C", "Si", "Si", "Si", "Si", "C", "C", "C", "C", "Si", "Si", "Si", "Si", "C", "C", "C", "C", "Si", "Si", "Si", "Si", "C", "C", "C", "C", "Si", "Si", "Si", "Si", "C", "C", "C", "C", "Si", "Si", "Si", "Si", "C", "C", "C", "C", "Si", "Si", "Si", "Si", "C", "C", "C", "C", "Si", "Si", "Si", "Si", "Pd", "Pd", "Pd", "Pd", "Si", "Si", "Si", "Si", "Pd", "Pd", "Pd", "Pd", "Si", "Si", "Si", "Si", "Pd", "Pd", "Pd", "Pd", "Si", "Si", "Si", "Si", "Pd", "Pd", "Pd", "Pd", "Si", "Si"], "cartesian_positions_angstrom": [[-3.974, -2.771, -13.244], [-8.188, -5.724, -13.256], [-4.343, -5.105, -12.632], [-6.062, -1.679, -12.44], [-2.08, -3.623, -12.146], [-3.227, -0.889, -12.046], [-1.458, -1.54, -10.405], [-4.744, -1.538, -10.34], [-4.923, -4.654, -10.337], [-7.309, -4.615, -10.236], [-4.61, -3.08, -9.298], [-1.513, -0.022, -9.261], [-4.633, -0.012, -9.252], [-7.687, -3.046, -9.237], [-3.075, -3.082, -8.194], [-3.061, -0.033, -8.171], [-3.082, -6.143, -8.168], [-6.144, -3.065, -8.158], [-3.079, -4.61, -7.087], [-6.154, -4.626, -7.092], [-3.084, -1.554, -7.078], [-6.146, -1.53, -7.076], [-7.695, -4.618, -5.993], [-4.615, -4.618, -5.992], [-1.536, -1.543, -5.992], [-4.615, -1.539, -5.982], [-4.62, -3.082, -4.899], [-1.538, -3.079, -4.902], [-1.541, -0.002, -4.904], [-4.617, 0.002, -4.9], [-3.079, -6.157, -3.81], [-6.157, -6.157, -3.81], [-6.157, -3.079, -3.81], [-3.079, -3.079, -3.81], [-3.079, -4.618, -2.721], [-6.157, -4.618, -2.721], [-6.157, -1.539, -2.721], [-3.079, -1.539, -2.721], [-4.618, -1.539, -1.633], [-1.539, -1.539, -1.633], [-4.618, -4.618, -1.633], [-7.696, -4.618, -1.633], [-4.618, 0.0, -0.544], [-1.539, 0.0, -0.544], [-4.618, -3.079, -0.544], [-1.539, -3.079, -0.544], [-3.079, -3.079, 0.544], [-6.157, -3.079, 0.544], [0.0, 0.0, 0.544], [-3.079, 0.0, 0.544], [-3.079, -1.539, 1.633], [-6.157, -1.539, 1.633], [-3.079, -4.618, 1.633], [-6.157, -4.618, 1.633], [-7.696, -4.618, 2.721], [-4.618, -4.618, 2.721], [-4.618, -1.539, 2.721], [-1.539, -1.539, 2.721], [-1.539, -3.079, 3.81], [-4.618, -3.079, 3.81], [-4.618, 0.0, 3.81], [-1.539, 0.0, 3.81], [-6.157, -6.154, 4.901], [-3.079, -6.156, 4.901], [-3.078, -3.077, 4.902], [-6.157, -3.082, 4.902], [-3.08, -1.536, 5.99], [-6.157, -1.541, 5.989], [-6.155, -4.62, 5.998], [-3.075, -4.619, 5.993], [-1.539, -1.537, 7.079], [-4.618, -1.536, 7.083], [-4.613, -4.614, 7.087], [-7.695, -4.624, 7.088], [-1.537, -3.079, 8.163], [-1.535, -0.001, 8.174], [-4.616, -3.069, 8.178], [-4.613, -0.008, 8.19], [-6.166, -3.069, 9.258], [-3.065, -3.078, 9.26], [-3.062, -0.004, 9.276], [-0.006, 0.001, 9.279], [-6.147, -4.606, 10.332], [-3.075, -4.609, 10.358], [-3.054, -1.553, 10.37], [-6.18, -1.541, 10.372], [-7.676, -4.646, 11.421], [-4.617, -1.593, 11.412], [-4.622, -4.499, 11.44], [-1.54, -1.558, 11.529], [-4.571, -0.074, 13.254], [-4.737, -5.947, 13.347], [-7.636, -3.257, 13.42], [-4.53, -3.013, 13.427], [-6.307, -1.44, 14.262], [-3.032, -4.771, 14.631], [-2.982, -1.559, 14.62], [-6.741, -5.263, 15.251], [-6.063, -3.062, 16.055], [-1.478, 0.091, 16.138], [-3.752, -1.43, 16.931], [-8.341, -4.784, 17.02], [-4.388, -3.903, 17.557], [-6.01, -1.005, 17.612], [-6.82, -3.518, 18.391], [-2.207, -0.45, 18.471], [-4.478, -0.054, 19.344], [-2.918, -3.045, 19.27], [-5.243, -4.561, 19.924], [-6.795, -1.563, 19.993], [-4.526, -2.043, 20.766], [-2.965, -5.048, 20.777], [-6.722, -5.588, 21.572], [-2.136, -2.529, 21.669], [-6.016, -3.007, 22.382], [-4.476, -6.064, 22.318], [-3.784, -1.44, 23.126], [-8.256, -4.636, 23.159], [-4.34, -3.998, 23.864], [-6.025, -0.846, 23.906]]}}], "notes_on_the_results": {"notes": ["the search could add or remove atoms at the chemical potentials given, as if from a reservoir, and the interface energy includes what that gained; had the two crystals been their only source, with pure elements left over, the same cells would give 1.51 J/m², or less if those elements reacted in turn"]}, "run_times": ["structure search with the learned potential PET-MAD, 3 runs (116 to 174 atoms): 723 to 938 s each on 16 vCPUs (AMD EPYC).", "r²SCAN relaxation in our DFT code, 3 runs (116 to 174 atoms): 64 to 118 s each on 16 vCPUs (AMD EPYC, Intel Xeon).", "r²SCAN single point in our DFT code (174 atoms): 442 s on 16 vCPUs (AMD EPYC).", "r²SCAN single point in our DFT code, 2 runs (116 to 120 atoms): 58 to 159 s each on 16 vCPUs (AMD EPYC)."]}